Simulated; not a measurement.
{"formula": "TiTa2Te4Se2", "space_group": "P3m1", "property": "electric field gradients and quadrupole couplings", "method": {"name": "r²SCAN+rVV10", "program": "dft", "known_error": "In our tests on 74 crystals, none a known magnet or with a U, 83 quadrupole couplings lay typically 10% from the measured ones, but small ones can be far off, and in four salts with nearly degenerate d orbitals Fe's Mössbauer splittings were mostly 1.6 to 3 times too large."}, "notes": ["The gradients are for atoms at rest. Vzz is the tensor's principal value of largest size. A coupling is the size of eQVzz/h, for the isotope's tabulated quadrupole moment Q (Stone, IAEA, INDC(NDS)-0833, 2021). A site's number counts its element's sites in the structure's order.", "Spin–orbit coupling is left out, which can move the gradients at and beside Ta and Te. In our tests it moved some heavy elements' by next to nothing, and Bi's in Bi₂Se₃ by over half.", "The gradients are those of the magnetic state, whose order, uneven filling of the orbitals or slight distortion can give a site a gradient or an asymmetry that the structure's symmetry forbids. Where it makes a site's atoms differ, the largest is given. An NQR line leaves out the hyperfine field of that order, which would split it.", "The remaining notes are on the crystal's structure and ground state.", "The magnetic orders were compared without spin–orbit coupling, which is strong on Ta, and can change which is lowest.", "r²SCAN+rVV10 can give a metal moments that are too large, or that the real one lacks, and can choose the wrong order."], "caution": "The crystal's structure or ground state is in some doubt; see the notes after the results.", "structure": {"cell": {"a": 3.621, "c": 21.06}, "sites": [["Ti", "1a", 0, 0, 0], ["Ta", "1a", 0, 0, 0.345], ["Ta", "1b", "1/3", "2/3", 0.683], ["Te", "1a", 0, 0, 0.5954], ["Te", "1a", 0, 0, 0.7703], ["Te", "1b", "1/3", "2/3", 0.2575], ["Te", "1b", "1/3", "2/3", 0.4325], ["Se", "1b", "1/3", "2/3", 0.0741], ["Se", "1b", "1/3", "2/3", 0.9252]], "relaxed_in": "r²SCAN+rVV10", "starting_structure": "a calculated one from the Alexandria database"}, "values": {"sites": {"Ti": {"Vzz_1e21_V_per_m2": -4.84, "asymmetry": 0.0, "Vzz_axis": "along c", "isotope": "49Ti", "quadrupole_coupling_size_MHz": 28.9, "highest_NQR_line_MHz": 6.19}, "Ta1": {"Vzz_1e21_V_per_m2": -20.0, "asymmetry": 0.09, "isotope": "181Ta", "quadrupole_coupling_size_MHz": 1533, "highest_NQR_line_MHz": 328}, "Ta2": {"Vzz_1e21_V_per_m2": -20.1, "asymmetry": 0.09, "isotope": "181Ta", "quadrupole_coupling_size_MHz": 1541, "highest_NQR_line_MHz": 330}, "Te1": {"Vzz_1e21_V_per_m2": -11.0, "asymmetry": 0.04}, "Te2": {"Vzz_1e21_V_per_m2": -10.8, "asymmetry": 0.03}, "Te3": {"Vzz_1e21_V_per_m2": -11.7, "asymmetry": 0.1}, "Te4": {"Vzz_1e21_V_per_m2": -10.9, "asymmetry": 0.04}, "Se1": {"Vzz_1e21_V_per_m2": -7.17, "asymmetry": 0.02}, "Se2": {"Vzz_1e21_V_per_m2": -7.34, "asymmetry": 0.01}}}, "ground_state": {"method": "r²SCAN+rVV10", "program": "dft", "energy_above_hull_meV_per_atom": 103, "magnetic_order": "antiferromagnetic", "kind_of_order_is_decided_in_this_method": false}, "notes_on_the_results": {"notes": ["Among the atoms of Ti, Vzz lies along 2 different directions.", "At Ta1, Ta2, Te1, Te2, Te3, Te4, Se1 and Se2, a coarser mesh of k-points may change the gradient by up to a quarter, or by 0.04 × 10²¹ V/m² where it is small.", "The remaining notes are on the crystal's structure and ground state.", "The magnetic order is undecided, since the lowest states are too close to rank with confidence."]}, "run_times": {"this_property": ["r²SCAN+rVV10 single point with electric field gradients, 2 runs (36 atoms, spin-polarised): 8.2 min (75 k-points) and 18 min (160 k-points) on 16 vCPUs (AMD EPYC)."]}}